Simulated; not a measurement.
{"formula": "SrCaMnF6", "space_group": "P312", "property": "phonon spectrum", "method": {"name": "harmonic phonons by finite displacements in r²SCAN+U", "program": "Our DFT code for the forces and phonopy 4.13 for the interpolation, with our own scripts for the force constants and sums", "known_error": "In our tests of r²SCAN, 11 of 136 crystals with a measured structure had an imaginary mode, and in 7 crystals whose lowest mode was at 20i to 73i cm⁻¹, VASP's lay within 9 cm⁻¹ of it."}, "notes": ["The force constants are from frozen waves at 6 distinct wavevectors, on a superlattice that is at least 11 Å across.", "The LO–TO splitting is from Born charges and ε∞ found by perturbation theory in our DFT code with PBEsol+U, on the crystal as relaxed in PBEsol+U, with a U of 3.9 eV on Mn, so the longitudinal modes and the highest frequency are less sure than the rest.", "The optical frequencies at Γ are without the shift of the longitudinal modes.", "The zone's boundary is listed only where a wave doubles the cell.", "The dispersion's lines are in the reciprocal axes of the conventional cell, and run from Γ up to the wave that doubles the primitive cell. A point with * is interpolated, which is least sure for the lowest branches, and can make a real mode imaginary. At ζ = 0 the longitudinal modes have their shift for that direction.", "A negative frequency is an imaginary one.", "The remaining notes are on the crystal's structure and ground state.", "In our tests on five chlorides and bromides, the gap in r²SCAN with a U was up to 1.5 eV too narrow. We have tested no fluoride, whose gap may be several eV too narrow.", "r²SCAN+U can choose the wrong magnetic order, or give one to a crystal that really has none."], "caution": "Some of these results are doubtful; see the notes after them.", "structure": {"cell": {"a": 5.825, "c": 4.772}, "sites": [["Sr", "1a", 0, 0, 0], ["Ca", "1d", "1/3", "2/3", 0.5], ["Mn", "1e", "2/3", "1/3", 0], ["F", "6l", 0.3672, 0.0116, 0.7609]], "relaxed_in": "r²SCAN+U (U = 1.7 eV on Mn)", "starting_structure": "a calculated one from the Alexandria database"}, "values": {"has_imaginary_modes": true, "most_imaginary_frequency_cm-1": -49, "most_imaginary_at": "Γ", "highest_frequency_cm-1": 463, "optical_frequencies_at_gamma_cm-1": [-49, 115, 118, 118, 180, 180, 205, 205, 232, 233, 242, 242, 252, 252, 264, 282, 282, 312, 317, 317, 338, 341, 341, 417], "highest_longitudinal_frequency_at_gamma_cm-1": 463, "frequencies_at_zone_boundary_cm-1": {"M": [38, 70, 82, 95, 103, 125, 125, 146, 165, 178, 185, 198, 226, 235, 237, 260, 271, 285, 293, 304, 305, 320, 324, 345, 374, 427, 438], "L": [44, 63, 78, 80, 92, 115, 134, 136, 160, 186, 201, 207, 216, 251, 251, 262, 276, 286, 296, 308, 309, 324, 324, 332, 375, 397, 402], "A": [78, 78, 82, 96, 100, 100, 165, 165, 186, 194, 194, 213, 216, 216, 223, 267, 267, 278, 286, 286, 311, 311, 323, 351, 351, 424, 434]}, "dispersion_cm-1": {"(ζ, 0, 0)": {"ζ = 0": [-49, 0, 0, 0, 115, 118, 122, 180, 191, 205, 208, 232, 233, 242, 244, 252, 253, 264, 282, 299, 312, 317, 334, 338, 341, 417, 463], "ζ = 1/4*": [-23, 45, 50, 88, 112, 120, 125, 155, 162, 189, 203, 212, 222, 242, 249, 261, 264, 278, 286, 301, 309, 317, 327, 343, 358, 419, 454], "ζ = 1/2": [38, 70, 82, 95, 103, 125, 125, 146, 165, 178, 185, 198, 226, 235, 237, 260, 271, 285, 293, 304, 305, 320, 324, 345, 374, 427, 438]}, "(ζ, ζ, 0)": {"ζ = 0": [-49, 0, 0, 0, 115, 118, 122, 180, 191, 205, 208, 232, 233, 242, 244, 252, 253, 264, 282, 299, 312, 317, 334, 338, 341, 417, 463], "ζ = 1/3*": [54, 69, 70, 83, 111, 111, 124, 156, 173, 181, 189, 212, 230, 230, 233, 246, 264, 282, 289, 299, 304, 327, 331, 339, 396, 426, 427], "ζ = 1/2": [38, 70, 82, 95, 103, 125, 125, 146, 165, 178, 185, 198, 226, 235, 237, 260, 271, 285, 293, 304, 305, 320, 324, 345, 374, 427, 438]}, "(0, 0, ζ)": {"ζ = 0": [-19, 0, 0, 0, 118, 118, 149, 180, 180, 205, 205, 232, 233, 242, 242, 252, 252, 264, 282, 282, 317, 317, 338, 341, 341, 417, 446], "ζ = 1/4": [49, 56, 57, 66, 101, 121, 160, 174, 188, 194, 205, 207, 209, 235, 242, 262, 262, 270, 284, 290, 302, 323, 332, 339, 351, 418, 443], "ζ = 1/2": [78, 78, 82, 96, 100, 100, 165, 165, 186, 194, 194, 213, 216, 216, 223, 267, 267, 278, 286, 286, 311, 311, 323, 351, 351, 424, 434]}}, "density_of_states": {"bin_width_cm-1": 25, "percent_of_modes": [0, 2, 8, 6, 5, 6, 6, 7, 6, 7, 9, 10, 10, 7, 2, 1, 5, 2, 0], "percent_imaginary": 0.2}, "mean_frequency_cm-1": null, "zero_point_energy_meV_per_atom": null, "vibrational_entropy_J_per_K_mol_atoms": null, "isochoric_heat_capacity_J_per_K_mol_atoms": null}, "ground_state": {"method": "r²SCAN+U", "program": "our DFT code", "energy_above_hull_meV_per_atom": 119, "magnetic_order": "ferromagnetic", "kind_of_order_is_decided_in_this_method": false}, "notes_on_the_results": {"notes": ["There are imaginary modes at 1 of the 6 wavevectors that were calculated. The lowest calculated mode is 49i cm⁻¹ at Γ. It has 43% of its kinetic energy on Sr, 41% on F and 16% on Mn. Sr moves furthest. So the crystal would distort at 0 K, unless zero-point motion prevents it. Heat can make such a structure stable, which harmonic phonons can't show.", "The sums over the modes don't count as values, since they need every mode to be real. With every imaginary mode, which is 0.2% of all, taken as a real one of the same size, the sums over the zone give a mean frequency of 227 cm⁻¹, a zero-point energy of 42.2 meV per atom, and at 298 K an entropy of 27.9 and a heat capacity of 22.2 J/(K·mol of atoms).", "The forces are those of its calculated ferromagnetic order at 0 K.", "The remaining notes are on the crystal's structure and ground state.", "The magnetic order is undecided, since the lowest states are too close to rank with confidence.", "The gap depends on the order: in r²SCAN+U and on the same k-points, another state, with opposed spins and no net moment, has a gap that is 0.24 eV wider."]}, "run_times": {"this_property": ["Our DFT code, r²SCAN+U single point (9 atoms, 128 k-points, spin-polarised): 23 s on 4 vCPUs (Intel Xeon).", "Our DFT code, r²SCAN+U single point, 65 runs (spin-polarised): from 9 s (9 atoms, 128 k-points) to 2.4 min (36 atoms, 32 k-points) on 16 vCPUs, summing to 42 min.", "Our DFT code, PBEsol+U single point, 2 runs (9 atoms, spin-polarised): 5 s (80 k-points) and 17 s (324 k-points) on 4 vCPUs.", "Our DFT code, PBEsol+U relaxation (9 atoms, 80 k-points, spin-polarised, 5 steps): 13 s on 4 vCPUs (Intel Xeon).", "Our DFT code, PBEsol+U single point with band energies, 3 runs (9 atoms, 324 k-points, spin-polarised): from 29 s (bands at 21 k-points) to 36 s (bands at 75 k-points) on 4 vCPUs (Intel Xeon), summing to 1.7 min.", "Our DFT code, PBEsol+U DFPT permittivity and Born charges with their ground state (9 atoms, 80 k-points, further k-points of its own for the field's response, spin-polarised): 19 s on 16 vCPUs (AMD EPYC).", "phonopy, phonon spectrum and thermal properties from given force constants (9 atoms): 3 s on 4 vCPUs (AMD EPYC).", "phonopy, phonon density of states from given force constants (9 atoms): 2 s on 4 vCPUs (AMD EPYC).", "phonopy, phonon dispersion from given force constants (9 atoms): 1 s on 4 vCPUs (AMD EPYC).", "Together these used 12 vCPU-hours."]}}